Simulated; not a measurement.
{"material": "amorphous SiZnO₃ on 4H-SiC", "family": "amorphous insulators on GaN and silicon carbide", "design": {"channel": "4H-SiC", "host": "Si", "guest": "Zn", "share": 0.5, "nitrogen": 0}, "what": "one periodic stack of amorphous SiZnO₃ and 4H-SiC(0001), with two interfaces", "formula": "Zn23C120H24O81Si143", "method": "Quenched from the melt with the learned potential PET-MAD, and partly relaxed in r²SCAN with the channel's inner planes held. The barriers use this stack's line-up, HSE06 edges for the channel, and dielectric-dependent PBE0 edges for the vibrating glass. The channel is two mirrored halves, whose backs are capped with hydrogen and face each other across a gap.", "check_against_measurements": {"summary": "Barriers for holes were compared with 18 photoemission values from three groups, mostly of simple oxides on GaN. A change of insulator within one group's values was 0.63 eV off, against 1.03 eV for predicting no change, but among the metal oxides alone it was hardly better than predicting no change. Barriers for electrons failed the same check (1.6 eV off, no better than no change), and oxynitrides, the interface's own dipole and the other properties are unchecked.", "properties": {"barrier for holes": {"bar": "missed, with an error in a change of 0.63 eV, where 0.5 was allowed and predicting no change gives 1.03", "least_change_taken_as_resolved": "0.65 eV"}}, "failed": {"barrier for electrons": "an error in a change of 1.63 eV, against a bar of 0.50 and 1.60 for predicting no change"}}, "known_limit": "Against 12 measured cases on GaN and SiC, ten of this method's conduction edges were within about 0.8 eV, as often high as low. MgO's was about 3 eV too low, and that of an oxide of Al and Ti 1.5 eV too high. So a change in the barrier for electrons between insulators was no better than predicting none.", "caveats": ["By our own rule, a cell is partly crystallised if its cations' strongest Bragg peak is over half a perfect crystal's. Glassy ones have 0.15 to 0.4 of it, and some lie between.", "The hybrid's gaps of these glasses can miss those of real films by about 2 eV either way. Silica's is 9.9 eV against a measured 8.9 (Afanas'ev and Stesmans, 2000), and MgO's barriers on GaN are 2.3 eV for holes and 0.1 for electrons, against a measured 1.2 and 2.8 (Supardan and colleagues, 2019)."], "against_photoemission": "This very pair wasn't compared. In the check's SiO₂ on 4H-SiC, the insulator's conduction edge over the channel's valence edge is 0.13 eV above one group's measured value, and the barrier for holes is 0.88 eV above one group's measured value. This design may miss by another amount.", "quench_ps": 14.4, "partly_crystallised": false, "strongest_bragg_peak_of_the_cations": 0.22, "barriers_ev": {"electrons": 0.371, "holes": 2.898}, "r2scan_gap_at_one_k_point_ev": 2.627, "largest_force_left_ev_angstrom": 0.096, "structure_from_learned_potential": {"lattice_angstrom": [[9.228, 5.328, 0.0], [-9.228, 5.328, 0.0], [0.0, 0.0, 47.159]], "sites_fractional": [["Si", 0.0043, 0.5017, 0.5808], ["Si", 0.1683, 0.8338, 0.5791], ["Si", 0.0021, 0.9985, 0.581], ["Si", 0.1657, 0.3385, 0.5809], ["Si", 0.3358, 0.672, 0.5812], ["Si", 0.3426, 0.1672, 0.5811], ["Si", 0.4992, 0.4983, 0.5828], ["Si", 0.6667, 0.8342, 0.5833], ["Si", 0.5007, 0.0044, 0.581], ["Si", 0.6687, 0.3355, 0.5798], ["Si", 0.839, 0.6713, 0.5808], ["Si", 0.8319, 0.1636, 0.5812], ["C", 0.1677, 0.6672, 0.5669], ["C", 0.3352, 0.0007, 0.567], ["C", 0.1713, 0.1701, 0.57], ["C", 0.3347, 0.5019, 0.5684], ["C", 0.5037, 0.8385, 0.5682], ["C", 0.5021, 0.3357, 0.5671], ["C", 0.667, 0.6664, 0.5696], ["C", 0.835, 0.9987, 0.5684], ["C", 0.6681, 0.1678, 0.5674], ["C", 0.8368, 0.5026, 0.5684], ["C", 0.0022, 0.8353, 0.566], ["C", 0.9986, 0.3321, 0.5676], ["Si", 0.1668, 0.6666, 0.5274], ["Si", 0.3339, 0.0002, 0.5273], ["Si", 0.1677, 0.1675, 0.5283], ["Si", 0.3337, 0.5003, 0.5281], ["Si", 0.5009, 0.8346, 0.5281], ["Si", 0.5001, 0.334, 0.5276], ["Si", 0.6663, 0.6666, 0.5285], ["Si", 0.8331, 0.9992, 0.5281], ["Si", 0.6667, 0.1664, 0.5276], ["Si", 0.834, 0.5007, 0.5278], ["Si", 0.9999, 0.8335, 0.527], ["Si", 0.9997, 0.333, 0.5276], ["C", 0.1667, 0.5, 0.5145], ["C", 0.3333, 0.8333, 0.5145], ["C", 0.1667, 1.0, 0.5145], ["C", 0.3333, 0.3333, 0.5145], ["C", 0.5, 0.6667, 0.5145], ["C", 0.5, 0.1667, 0.5145], ["C", 0.6667, 0.5, 0.5145], ["C", 0.8333, 0.8333, 0.5145], ["C", 0.6667, 1.0, 0.5145], ["C", 0.8333, 0.3333, 0.5145], ["C", 0.0, 0.6667, 0.5145], ["C", 0.0, 0.1667, 0.5145], ["Si", 0.1667, 0.5, 0.4743], ["Si", 0.3333, 0.8333, 0.4743], ["Si", 0.1667, 1.0, 0.4743], ["Si", 0.3333, 0.3333, 0.4743], ["Si", 0.5, 0.6667, 0.4743], ["Si", 0.5, 0.1667, 0.4743], ["Si", 0.6667, 0.5, 0.4743], ["Si", 0.8333, 0.8333, 0.4743], ["Si", 0.6667, 1.0, 0.4743], ["Si", 0.8333, 0.3333, 0.4743], ["Si", 0.0, 0.6667, 0.4743], ["Si", 0.0, 0.1667, 0.4743], ["C", 0.1667, 0.6667, 0.4609], ["C", 0.3333, 0.0, 0.4609], ["C", 0.1667, 0.1667, 0.4609], ["C", 0.3333, 0.5, 0.4609], ["C", 0.5, 0.8333, 0.4609], ["C", 0.5, 0.3333, 0.4609], ["C", 0.6667, 0.6667, 0.4609], ["C", 0.8333, 0.0, 0.4609], ["C", 0.6667, 0.1667, 0.4609], ["C", 0.8333, 0.5, 0.4609], ["C", 0.0, 0.8333, 0.4609], ["C", 0.0, 0.3333, 0.4609], ["Si", 0.1667, 0.6667, 0.4209], ["Si", 0.3333, 0.0, 0.4209], ["Si", 0.1667, 0.1667, 0.4209], ["Si", 0.3333, 0.5, 0.4209], ["Si", 0.5, 0.8333, 0.4209], ["Si", 0.5, 0.3333, 0.4209], ["Si", 0.6667, 0.6667, 0.4209], ["Si", 0.8333, 0.0, 0.4209], ["Si", 0.6667, 0.1667, 0.4209], ["Si", 0.8333, 0.5, 0.4209], ["Si", 0.0, 0.8333, 0.4209], ["Si", 0.0, 0.3333, 0.4209], ["C", 1.0, 0.5, 0.4077], ["C", 0.1667, 0.8333, 0.4077], ["C", 0.0, 0.0, 0.4077], ["C", 0.1667, 0.3333, 0.4077], ["C", 0.3333, 0.6667, 0.4077], ["C", 0.3333, 0.1667, 0.4077], ["C", 0.5, 0.5, 0.4077], ["C", 0.6667, 0.8333, 0.4077], ["C", 0.5, 1.0, 0.4077], ["C", 0.6667, 0.3333, 0.4077], ["C", 0.8333, 0.6667, 0.4077], ["C", 0.8333, 0.1667, 0.4077], ["Si", 1.0, 0.5, 0.3675], ["Si", 0.1667, 0.8333, 0.3675], ["Si", 0.0, 0.0, 0.3675], ["Si", 0.1667, 0.3333, 0.3675], ["Si", 0.3333, 0.6667, 0.3675], ["Si", 0.3333, 0.1667, 0.3675], ["Si", 0.5, 0.5, 0.3675], ["Si", 0.6667, 0.8333, 0.3675], ["Si", 0.5, 1.0, 0.3675], ["Si", 0.6667, 0.3333, 0.3675], ["Si", 0.8333, 0.6667, 0.3675], ["Si", 0.8333, 0.1667, 0.3675], ["C", 0.1667, 0.6667, 0.3542], ["C", 0.3333, 0.0, 0.3542], ["C", 0.1667, 0.1667, 0.3542], ["C", 0.3333, 0.5, 0.3542], ["C", 0.5, 0.8333, 0.3542], ["C", 0.5, 0.3333, 0.3542], ["C", 0.6667, 0.6667, 0.3542], ["C", 0.8333, 0.0, 0.3542], ["C", 0.6667, 0.1667, 0.3542], ["C", 0.8333, 0.5, 0.3542], ["C", 0.0, 0.8333, 0.3542], ["C", 0.0, 0.3333, 0.3542], ["H", 0.1667, 0.6667, 0.3315], ["H", 0.3333, 0.0, 0.3315], ["H", 0.1667, 0.1667, 0.3315], ["H", 0.3333, 0.5, 0.3315], ["H", 0.5, 0.8333, 0.3315], ["H", 0.5, 0.3333, 0.3315], ["H", 0.6667, 0.6667, 0.3315], ["H", 0.8333, 0.0, 0.3315], ["H", 0.6667, 0.1667, 0.3315], ["H", 0.8333, 0.5, 0.3315], ["H", 0.0, 0.8333, 0.3315], ["H", 0.0, 0.3333, 0.3315], ["Si", 0.0044, 0.5084, 0.9994], ["Si", 0.1678, 0.8393, 0.0018], ["Si", 0.996, 0.0002, 0.0001], ["Si", 0.172, 0.3342, 0.9987], ["Si", 0.3352, 0.674, 0.0011], ["Si", 0.3318, 0.1667, 0.0011], ["Si", 0.4984, 0.5022, 0.9987], ["Si", 0.6639, 0.8377, 0.9989], ["Si", 0.5004, 0.0028, 0.0018], ["Si", 0.6646, 0.3356, 0.9982], ["Si", 0.8394, 0.6706, 0.9987], ["Si", 0.8319, 0.1707, 0.9988], ["C", 0.1682, 0.671, 0.0141], ["C", 0.3344, 0.0027, 0.0145], ["C", 0.1652, 0.1679, 0.0136], ["C", 0.3334, 0.5036, 0.0127], ["C", 0.501, 0.8361, 0.0149], ["C", 0.499, 0.3366, 0.013], ["C", 0.6688, 0.6698, 0.0106], ["C", 0.83, 0.0026, 0.0127], ["C", 0.6671, 0.1708, 0.0132], ["C", 0.8343, 0.5016, 0.0124], ["C", 0.9994, 0.8356, 0.0143], ["C", 0.0038, 0.3379, 0.0109], ["Si", 0.1667, 0.6671, 0.0538], ["Si", 0.3334, 0.0004, 0.054], ["Si", 0.1663, 0.1671, 0.0533], ["Si", 0.3332, 0.5002, 0.0531], ["Si", 0.5005, 0.8338, 0.054], ["Si", 0.5001, 0.3343, 0.053], ["Si", 0.6673, 0.6673, 0.0524], ["Si", 0.8321, 0.0003, 0.0529], ["Si", 0.667, 0.1676, 0.0532], ["Si", 0.8335, 0.5002, 0.0528], ["Si", 0.9995, 0.8334, 0.0536], ["Si", 0.0008, 0.3342, 0.0525], ["C", 0.1667, 0.5, 0.0666], ["C", 0.3333, 0.8333, 0.0666], ["C", 0.1667, 1.0, 0.0666], ["C", 0.3333, 0.3333, 0.0666], ["C", 0.5, 0.6667, 0.0666], ["C", 0.5, 0.1667, 0.0666], ["C", 0.6667, 0.5, 0.0666], ["C", 0.8333, 0.8333, 0.0666], ["C", 0.6667, 1.0, 0.0666], ["C", 0.8333, 0.3333, 0.0666], ["C", 0.0, 0.6667, 0.0666], ["C", 0.0, 0.1667, 0.0666], ["Si", 0.1667, 0.5, 0.1068], ["Si", 0.3333, 0.8333, 0.1068], ["Si", 0.1667, 1.0, 0.1068], ["Si", 0.3333, 0.3333, 0.1068], ["Si", 0.5, 0.6667, 0.1068], ["Si", 0.5, 0.1667, 0.1068], ["Si", 0.6667, 0.5, 0.1068], ["Si", 0.8333, 0.8333, 0.1068], ["Si", 0.6667, 1.0, 0.1068], ["Si", 0.8333, 0.3333, 0.1068], ["Si", 0.0, 0.6667, 0.1068], ["Si", 0.0, 0.1667, 0.1068], ["C", 0.1667, 0.6667, 0.1202], ["C", 0.3333, 0.0, 0.1202], ["C", 0.1667, 0.1667, 0.1202], ["C", 0.3333, 0.5, 0.1202], ["C", 0.5, 0.8333, 0.1202], ["C", 0.5, 0.3333, 0.1202], ["C", 0.6667, 0.6667, 0.1202], ["C", 0.8333, 0.0, 0.1202], ["C", 0.6667, 0.1667, 0.1202], ["C", 0.8333, 0.5, 0.1202], ["C", 0.0, 0.8333, 0.1202], ["C", 0.0, 0.3333, 0.1202], ["Si", 0.1667, 0.6667, 0.1602], ["Si", 0.3333, 0.0, 0.1602], ["Si", 0.1667, 0.1667, 0.1602], ["Si", 0.3333, 0.5, 0.1602], ["Si", 0.5, 0.8333, 0.1602], ["Si", 0.5, 0.3333, 0.1602], ["Si", 0.6667, 0.6667, 0.1602], ["Si", 0.8333, 0.0, 0.1602], ["Si", 0.6667, 0.1667, 0.1602], ["Si", 0.8333, 0.5, 0.1602], ["Si", 0.0, 0.8333, 0.1602], ["Si", 0.0, 0.3333, 0.1602], ["C", 1.0, 0.5, 0.1734], ["C", 0.1667, 0.8333, 0.1734], ["C", 0.0, 0.0, 0.1734], ["C", 0.1667, 0.3333, 0.1734], ["C", 0.3333, 0.6667, 0.1734], ["C", 0.3333, 0.1667, 0.1734], ["C", 0.5, 0.5, 0.1734], ["C", 0.6667, 0.8333, 0.1734], ["C", 0.5, 1.0, 0.1734], ["C", 0.6667, 0.3333, 0.1734], ["C", 0.8333, 0.6667, 0.1734], ["C", 0.8333, 0.1667, 0.1734], ["Si", 1.0, 0.5, 0.2136], ["Si", 0.1667, 0.8333, 0.2136], ["Si", 0.0, 0.0, 0.2136], ["Si", 0.1667, 0.3333, 0.2136], ["Si", 0.3333, 0.6667, 0.2136], ["Si", 0.3333, 0.1667, 0.2136], ["Si", 0.5, 0.5, 0.2136], ["Si", 0.6667, 0.8333, 0.2136], ["Si", 0.5, 1.0, 0.2136], ["Si", 0.6667, 0.3333, 0.2136], ["Si", 0.8333, 0.6667, 0.2136], ["Si", 0.8333, 0.1667, 0.2136], ["C", 0.1667, 0.6667, 0.2269], ["C", 0.3333, 0.0, 0.2269], ["C", 0.1667, 0.1667, 0.2269], ["C", 0.3333, 0.5, 0.2269], ["C", 0.5, 0.8333, 0.2269], ["C", 0.5, 0.3333, 0.2269], ["C", 0.6667, 0.6667, 0.2269], ["C", 0.8333, 0.0, 0.2269], ["C", 0.6667, 0.1667, 0.2269], ["C", 0.8333, 0.5, 0.2269], ["C", 0.0, 0.8333, 0.2269], ["C", 0.0, 0.3333, 0.2269], ["H", 0.1667, 0.6667, 0.2496], ["H", 0.3333, 0.0, 0.2496], ["H", 0.1667, 0.1667, 0.2496], ["H", 0.3333, 0.5, 0.2496], ["H", 0.5, 0.8333, 0.2496], ["H", 0.5, 0.3333, 0.2496], ["H", 0.6667, 0.6667, 0.2496], ["H", 0.8333, 0.0, 0.2496], ["H", 0.6667, 0.1667, 0.2496], ["H", 0.8333, 0.5, 0.2496], ["H", 0.0, 0.8333, 0.2496], ["H", 0.0, 0.3333, 0.2496], ["O", 0.2078, 0.8735, 0.8573], ["O", 0.4149, 0.2336, 0.714], ["O", 0.6563, 0.1665, 0.655], ["O", 0.3329, 0.6815, 0.6147], ["Si", 0.0173, 0.8374, 0.6279], ["O", 0.9267, 0.3672, 0.9201], ["O", 0.367, 0.0249, 0.8119], ["O", 0.5501, 0.0695, 0.7168], ["Si", 0.4905, 0.641, 0.8178], ["O", 0.3714, 0.1707, 0.6159], ["O", 0.3802, 0.3215, 0.9218], ["O", 0.0349, 0.2861, 0.7304], ["O", 0.6335, 0.8399, 0.9642], ["O", 0.1564, 0.3483, 0.6169], ["Si", 0.5179, 0.0239, 0.905], ["Zn", 0.4914, 0.52, 0.7672], ["Zn", 0.5222, 0.3584, 0.8267], ["Zn", 0.0828, 0.5555, 0.6924], ["Si", 0.4033, 0.3012, 0.6829], ["Si", 0.0224, 0.6934, 0.9513], ["Zn", 0.2596, 0.1971, 0.7448], ["O", 0.4801, 0.8668, 0.9187], ["Si", 0.8053, 0.1645, 0.6496], ["O", 0.5134, 0.2841, 0.6602], ["Zn", 0.3064, 0.6929, 0.7877], ["O", 0.6859, 0.1344, 0.8213], ["O", 0.1153, 0.0581, 0.9045], ["O", 0.0577, 0.7138, 0.9181], ["Zn", 0.7992, 0.7848, 0.7398], ["O", 0.4373, 0.4681, 0.8127], ["Zn", 0.475, 0.8304, 0.6367], ["O", 0.6462, 0.3218, 0.8518], ["O", 0.0439, 0.4829, 0.858], ["Si", 0.0873, 0.4317, 0.6377], ["O", 0.8914, 0.1021, 0.9184], ["Zn", 0.6342, 0.963, 0.7009], ["O", 0.3493, 0.6993, 0.9662], ["O", 0.1955, 0.3336, 0.9632], ["O", 0.1037, 0.646, 0.8043], ["Si", 0.0085, 0.5205, 0.7817], ["O", 0.6742, 0.4594, 0.7928], ["O", 0.9408, 0.8293, 0.7125], ["Si", 0.919, 0.7328, 0.6854], ["O", 0.1765, 0.8968, 0.7708], ["O", 0.324, 0.1526, 0.9669], ["Si", 0.8307, 0.2053, 0.9308], ["O", 0.6627, 0.148, 0.9203], ["O", 0.1981, 0.5402, 0.6606], ["O", 0.807, 0.084, 0.7803], ["O", 0.1454, 0.5119, 0.7664], ["O", 0.8262, 0.1514, 0.6154], ["O", 0.8894, 0.8132, 0.7807], ["Zn", 0.6136, 0.526, 0.6502], ["Zn", 0.1515, 0.093, 0.9454], ["O", 0.5095, 0.6996, 0.7836], ["Si", 0.9826, 0.0868, 0.8928], ["O", 0.4709, 0.4759, 0.6831], ["O", 0.3252, 0.1695, 0.8503], ["O", 0.8715, 0.6758, 0.9641], ["Si", 0.0571, 0.9387, 0.783], ["Si", 0.3475, 0.9817, 0.7784], ["O", 0.547, 0.0384, 0.8708], ["O", 0.822, 0.2414, 0.8687], ["O", 0.9535, 0.3143, 0.6572], ["O", 0.4928, 0.9855, 0.9671], ["Si", 0.526, 0.1873, 0.7312], ["Zn", 0.1176, 0.487, 0.9277], ["O", 0.1579, 0.8336, 0.967], ["O", 0.6499, 0.7194, 0.8315], ["Si", 0.246, 0.0096, 0.8354], ["O", 0.9117, 0.5583, 0.7602], ["Zn", 0.8578, 0.4864, 0.8575], ["O", 0.8293, 0.1805, 0.9647], ["Si", 0.4898, 0.8433, 0.9527], ["Si", 0.1775, 0.4301, 0.7391], ["O", 0.3025, 0.5217, 0.9219], ["Si", 0.9897, 0.309, 0.8576], ["Zn", 0.1887, 0.68, 0.843], ["O", 0.7611, 0.6889, 0.6693], ["O", 0.5221, 0.7949, 0.6742], ["Zn", 0.7245, 0.8398, 0.6574], ["O", 0.4221, 0.8871, 0.7714], ["O", 0.88, 0.9685, 0.871], ["O", 0.4801, 0.5006, 0.9639], ["O", 0.6563, 0.3333, 0.9644], ["O", 0.3631, 0.6721, 0.8286], ["O", 0.6599, 0.3269, 0.6143], ["O", 0.3855, 0.0571, 0.9107], ["Si", 0.8408, 0.2008, 0.8045], ["O", 0.6706, 0.3303, 0.7417], ["O", 0.2436, 0.2229, 0.6706], ["Zn", 0.8157, 0.7895, 0.8581], ["O", 0.9741, 0.2366, 0.8263], ["O", 0.4846, 0.4787, 0.6175], ["O", 0.2373, 0.5568, 0.7151], ["O", 0.7932, 0.0357, 0.6695], ["O", 0.4173, 0.1328, 0.7599], ["O", 0.8627, 0.6532, 0.8453], ["Zn", 0.9163, 0.0993, 0.7451], ["Zn", 0.1811, 0.8923, 0.8989], ["O", 0.6554, 0.8346, 0.6176], ["O", 0.1034, 0.9803, 0.8166], ["Zn", 0.2955, 0.2916, 0.6332], ["O", 0.1565, 0.8379, 0.6136], ["O", 0.4979, 0.0245, 0.6164], ["O", 0.3082, 0.3983, 0.7486], ["O", 0.868, 0.6937, 0.6153], ["O", 0.0266, 0.5482, 0.9645], ["O", 0.6697, 0.5763, 0.7459], ["Zn", 0.6194, 0.9109, 0.7685], ["Si", 0.7336, 0.479, 0.7599], ["O", 0.0078, 0.9782, 0.6158], ["Zn", 0.492, 0.2288, 0.9418], ["Zn", 0.3788, 0.5955, 0.684], ["Si", 0.3436, 0.4264, 0.9417], ["O", 0.0812, 0.0745, 0.7629], ["O", 0.0173, 0.4958, 0.6152], ["Zn", 0.7847, 0.661, 0.8085], ["Zn", 0.3137, 0.2138, 0.888], ["Si", 0.6655, 0.1779, 0.8531], ["O", 0.9859, 0.9941, 0.9664], ["Si", 0.5437, 0.1916, 0.6343], ["O", 0.8878, 0.3628, 0.7933], ["O", 0.0741, 0.2508, 0.8776], ["O", 0.9344, 0.5916, 0.6893], ["O", 0.7284, 0.9232, 0.734], ["O", 0.0359, 0.8408, 0.6611]]}, "structure_after_r2scan": {"lattice_angstrom": [[9.228, 5.328, 0.0], [-9.228, 5.328, 0.0], [0.0, 0.0, 47.159]], "sites_fractional": [["Si", 0.0028, 0.4987, 0.5809], ["Si", 0.167, 0.8314, 0.5794], ["Si", 0.0012, 0.9966, 0.5811], ["Si", 0.1649, 0.3358, 0.5806], ["Si", 0.334, 0.6691, 0.5812], ["Si", 0.3406, 0.1648, 0.581], ["Si", 0.4977, 0.4953, 0.583], ["Si", 0.6654, 0.8314, 0.5832], ["Si", 0.4994, 0.0018, 0.5811], ["Si", 0.6669, 0.3328, 0.5801], ["Si", 0.8374, 0.669, 0.5807], ["Si", 0.8314, 0.1613, 0.5813], ["C", 0.1661, 0.665, 0.5671], ["C", 0.3337, 0.998, 0.5671], ["C", 0.1698, 0.1679, 0.5699], ["C", 0.3337, 0.4998, 0.5684], ["C", 0.5024, 0.8361, 0.5684], ["C", 0.5013, 0.3334, 0.5672], ["C", 0.6658, 0.6642, 0.5696], ["C", 0.8341, 0.9967, 0.5686], ["C", 0.6675, 0.1659, 0.5677], ["C", 0.8353, 0.5001, 0.5687], ["C", 0.0012, 0.8334, 0.5662], ["C", 0.9976, 0.3299, 0.5677], ["Si", 0.1664, 0.6663, 0.5275], ["Si", 0.3336, 0.9996, 0.5274], ["Si", 0.1674, 0.167, 0.5282], ["Si", 0.3336, 0.5, 0.5281], ["Si", 0.5007, 0.8343, 0.5282], ["Si", 0.5001, 0.3337, 0.5277], ["Si", 0.6661, 0.666, 0.5286], ["Si", 0.8331, 0.9988, 0.5282], ["Si", 0.6667, 0.1661, 0.5277], ["Si", 0.8338, 0.5002, 0.528], ["Si", 0.9998, 0.8332, 0.5271], ["Si", 0.9994, 0.3326, 0.5277], ["C", 0.1667, 0.5, 0.5145], ["C", 0.3333, 0.8333, 0.5145], ["C", 0.1667, 1.0, 0.5145], ["C", 0.3333, 0.3333, 0.5145], ["C", 0.5, 0.6667, 0.5145], ["C", 0.5, 0.1667, 0.5145], ["C", 0.6667, 0.5, 0.5145], ["C", 0.8333, 0.8333, 0.5145], ["C", 0.6667, 1.0, 0.5145], ["C", 0.8333, 0.3333, 0.5145], ["C", 0.0, 0.6667, 0.5145], ["C", 0.0, 0.1667, 0.5145], ["Si", 0.1667, 0.5, 0.4743], ["Si", 0.3333, 0.8333, 0.4743], ["Si", 0.1667, 1.0, 0.4743], ["Si", 0.3333, 0.3333, 0.4743], ["Si", 0.5, 0.6667, 0.4743], ["Si", 0.5, 0.1667, 0.4743], ["Si", 0.6667, 0.5, 0.4743], ["Si", 0.8333, 0.8333, 0.4743], ["Si", 0.6667, 1.0, 0.4743], ["Si", 0.8333, 0.3333, 0.4743], ["Si", 0.0, 0.6667, 0.4743], ["Si", 0.0, 0.1667, 0.4743], ["C", 0.1667, 0.6667, 0.4609], ["C", 0.3333, 0.0, 0.4609], ["C", 0.1667, 0.1667, 0.4609], ["C", 0.3333, 0.5, 0.4609], ["C", 0.5, 0.8333, 0.4609], ["C", 0.5, 0.3333, 0.4609], ["C", 0.6667, 0.6667, 0.4609], ["C", 0.8333, 0.0, 0.4609], ["C", 0.6667, 0.1667, 0.4609], ["C", 0.8333, 0.5, 0.4609], ["C", 0.0, 0.8333, 0.4609], ["C", 0.0, 0.3333, 0.4609], ["Si", 0.1667, 0.6667, 0.4209], ["Si", 0.3333, 0.0, 0.4209], ["Si", 0.1667, 0.1667, 0.4209], ["Si", 0.3333, 0.5, 0.4209], ["Si", 0.5, 0.8333, 0.4209], ["Si", 0.5, 0.3333, 0.4209], ["Si", 0.6667, 0.6667, 0.4209], ["Si", 0.8333, 0.0, 0.4209], ["Si", 0.6667, 0.1667, 0.4209], ["Si", 0.8333, 0.5, 0.4209], ["Si", 0.0, 0.8333, 0.4209], ["Si", 0.0, 0.3333, 0.4209], ["C", 1.0, 0.5, 0.4077], ["C", 0.1667, 0.8333, 0.4077], ["C", 0.0, 0.0, 0.4077], ["C", 0.1667, 0.3333, 0.4077], ["C", 0.3333, 0.6667, 0.4077], ["C", 0.3333, 0.1667, 0.4077], ["C", 0.5, 0.5, 0.4077], ["C", 0.6667, 0.8333, 0.4077], ["C", 0.5, 1.0, 0.4077], ["C", 0.6667, 0.3333, 0.4077], ["C", 0.8333, 0.6667, 0.4077], ["C", 0.8333, 0.1667, 0.4077], ["Si", 1.0, 0.5, 0.3675], ["Si", 0.1667, 0.8333, 0.3675], ["Si", 0.0, 0.0, 0.3675], ["Si", 0.1667, 0.3333, 0.3675], ["Si", 0.3333, 0.6667, 0.3675], ["Si", 0.3333, 0.1667, 0.3675], ["Si", 0.5, 0.5, 0.3675], ["Si", 0.6667, 0.8333, 0.3675], ["Si", 0.5, 1.0, 0.3675], ["Si", 0.6667, 0.3333, 0.3675], ["Si", 0.8333, 0.6667, 0.3675], ["Si", 0.8333, 0.1667, 0.3675], ["C", 0.1667, 0.6667, 0.3542], ["C", 0.3333, 0.0, 0.3542], ["C", 0.1667, 0.1667, 0.3542], ["C", 0.3333, 0.5, 0.3542], ["C", 0.5, 0.8333, 0.3542], ["C", 0.5, 0.3333, 0.3542], ["C", 0.6667, 0.6667, 0.3542], ["C", 0.8333, 0.0, 0.3542], ["C", 0.6667, 0.1667, 0.3542], ["C", 0.8333, 0.5, 0.3542], ["C", 0.0, 0.8333, 0.3542], ["C", 0.0, 0.3333, 0.3542], ["H", 0.1667, 0.6667, 0.3315], ["H", 0.3333, 0.0, 0.3315], ["H", 0.1667, 0.1667, 0.3315], ["H", 0.3333, 0.5, 0.3315], ["H", 0.5, 0.8333, 0.3315], ["H", 0.5, 0.3333, 0.3315], ["H", 0.6667, 0.6667, 0.3315], ["H", 0.8333, 0.0, 0.3315], ["H", 0.6667, 0.1667, 0.3315], ["H", 0.8333, 0.5, 0.3315], ["H", 0.0, 0.8333, 0.3315], ["H", 0.0, 0.3333, 0.3315], ["Si", 0.0027, 0.5049, 0.9999], ["Si", 0.1655, 0.8363, 0.0017], ["Si", 0.9948, 0.9987, 1.0], ["Si", 0.1702, 0.3318, 0.9989], ["Si", 0.3336, 0.6704, 0.0015], ["Si", 0.3316, 0.1646, 0.0012], ["Si", 0.496, 0.499, 0.9986], ["Si", 0.6629, 0.835, 0.9992], ["Si", 0.4988, 0.9997, 0.0019], ["Si", 0.666, 0.3349, 0.9989], ["Si", 0.8374, 0.6678, 0.9991], ["Si", 0.8297, 0.1676, 0.9989], ["C", 0.167, 0.6691, 0.0139], ["C", 0.3326, 0.9997, 0.0142], ["C", 0.1648, 0.1659, 0.0134], ["C", 0.3323, 0.5013, 0.0129], ["C", 0.4998, 0.8337, 0.015], ["C", 0.4987, 0.3348, 0.0129], ["C", 0.667, 0.6669, 0.0105], ["C", 0.8292, 0.0008, 0.0127], ["C", 0.6656, 0.1683, 0.0132], ["C", 0.8341, 0.5002, 0.0129], ["C", 0.9983, 0.8339, 0.0142], ["C", 0.0019, 0.3349, 0.0109], ["Si", 0.1666, 0.667, 0.0537], ["Si", 0.333, 0.9997, 0.0539], ["Si", 0.1662, 0.1666, 0.0533], ["Si", 0.3331, 0.4998, 0.0531], ["Si", 0.5004, 0.8335, 0.054], ["Si", 0.4998, 0.3338, 0.053], ["Si", 0.6669, 0.6666, 0.0524], ["Si", 0.832, 0.9999, 0.0529], ["Si", 0.6666, 0.167, 0.0532], ["Si", 0.8335, 0.4999, 0.053], ["Si", 0.9994, 0.8332, 0.0536], ["Si", 0.0005, 0.3336, 0.0525], ["C", 0.1667, 0.5, 0.0666], ["C", 0.3333, 0.8333, 0.0666], ["C", 0.1667, 1.0, 0.0666], ["C", 0.3333, 0.3333, 0.0666], ["C", 0.5, 0.6667, 0.0666], ["C", 0.5, 0.1667, 0.0666], ["C", 0.6667, 0.5, 0.0666], ["C", 0.8333, 0.8333, 0.0666], ["C", 0.6667, 1.0, 0.0666], ["C", 0.8333, 0.3333, 0.0666], ["C", 0.0, 0.6667, 0.0666], ["C", 0.0, 0.1667, 0.0666], ["Si", 0.1667, 0.5, 0.1068], ["Si", 0.3333, 0.8333, 0.1068], ["Si", 0.1667, 1.0, 0.1068], ["Si", 0.3333, 0.3333, 0.1068], ["Si", 0.5, 0.6667, 0.1068], ["Si", 0.5, 0.1667, 0.1068], ["Si", 0.6667, 0.5, 0.1068], ["Si", 0.8333, 0.8333, 0.1068], ["Si", 0.6667, 1.0, 0.1068], ["Si", 0.8333, 0.3333, 0.1068], ["Si", 0.0, 0.6667, 0.1068], ["Si", 0.0, 0.1667, 0.1068], ["C", 0.1667, 0.6667, 0.1202], ["C", 0.3333, 0.0, 0.1202], ["C", 0.1667, 0.1667, 0.1202], ["C", 0.3333, 0.5, 0.1202], ["C", 0.5, 0.8333, 0.1202], ["C", 0.5, 0.3333, 0.1202], ["C", 0.6667, 0.6667, 0.1202], ["C", 0.8333, 0.0, 0.1202], ["C", 0.6667, 0.1667, 0.1202], ["C", 0.8333, 0.5, 0.1202], ["C", 0.0, 0.8333, 0.1202], ["C", 0.0, 0.3333, 0.1202], ["Si", 0.1667, 0.6667, 0.1602], ["Si", 0.3333, 0.0, 0.1602], ["Si", 0.1667, 0.1667, 0.1602], ["Si", 0.3333, 0.5, 0.1602], ["Si", 0.5, 0.8333, 0.1602], ["Si", 0.5, 0.3333, 0.1602], ["Si", 0.6667, 0.6667, 0.1602], ["Si", 0.8333, 0.0, 0.1602], ["Si", 0.6667, 0.1667, 0.1602], ["Si", 0.8333, 0.5, 0.1602], ["Si", 0.0, 0.8333, 0.1602], ["Si", 0.0, 0.3333, 0.1602], ["C", 1.0, 0.5, 0.1734], ["C", 0.1667, 0.8333, 0.1734], ["C", 0.0, 0.0, 0.1734], ["C", 0.1667, 0.3333, 0.1734], ["C", 0.3333, 0.6667, 0.1734], ["C", 0.3333, 0.1667, 0.1734], ["C", 0.5, 0.5, 0.1734], ["C", 0.6667, 0.8333, 0.1734], ["C", 0.5, 1.0, 0.1734], ["C", 0.6667, 0.3333, 0.1734], ["C", 0.8333, 0.6667, 0.1734], ["C", 0.8333, 0.1667, 0.1734], ["Si", 1.0, 0.5, 0.2136], ["Si", 0.1667, 0.8333, 0.2136], ["Si", 0.0, 0.0, 0.2136], ["Si", 0.1667, 0.3333, 0.2136], ["Si", 0.3333, 0.6667, 0.2136], ["Si", 0.3333, 0.1667, 0.2136], ["Si", 0.5, 0.5, 0.2136], ["Si", 0.6667, 0.8333, 0.2136], ["Si", 0.5, 1.0, 0.2136], ["Si", 0.6667, 0.3333, 0.2136], ["Si", 0.8333, 0.6667, 0.2136], ["Si", 0.8333, 0.1667, 0.2136], ["C", 0.1667, 0.6667, 0.2269], ["C", 0.3333, 0.0, 0.2269], ["C", 0.1667, 0.1667, 0.2269], ["C", 0.3333, 0.5, 0.2269], ["C", 0.5, 0.8333, 0.2269], ["C", 0.5, 0.3333, 0.2269], ["C", 0.6667, 0.6667, 0.2269], ["C", 0.8333, 0.0, 0.2269], ["C", 0.6667, 0.1667, 0.2269], ["C", 0.8333, 0.5, 0.2269], ["C", 0.0, 0.8333, 0.2269], ["C", 0.0, 0.3333, 0.2269], ["H", 0.1667, 0.6667, 0.2496], ["H", 0.3333, 0.0, 0.2496], ["H", 0.1667, 0.1667, 0.2496], ["H", 0.3333, 0.5, 0.2496], ["H", 0.5, 0.8333, 0.2496], ["H", 0.5, 0.3333, 0.2496], ["H", 0.6667, 0.6667, 0.2496], ["H", 0.8333, 0.0, 0.2496], ["H", 0.6667, 0.1667, 0.2496], ["H", 0.8333, 0.5, 0.2496], ["H", 0.0, 0.8333, 0.2496], ["H", 0.0, 0.3333, 0.2496], ["O", 0.197, 0.843, 0.8562], ["O", 0.4061, 0.211, 0.714], ["O", 0.6597, 0.1627, 0.6553], ["O", 0.3291, 0.6759, 0.6147], ["Si", 0.0146, 0.8337, 0.628], ["O", 0.918, 0.3517, 0.9195], ["O", 0.3566, 0.0004, 0.8116], ["O", 0.5387, 0.0424, 0.7167], ["Si", 0.4764, 0.6064, 0.8185], ["O", 0.3651, 0.1649, 0.6157], ["O", 0.3802, 0.3162, 0.921], ["O", 0.018, 0.2493, 0.7318], ["O", 0.6314, 0.8342, 0.9645], ["O", 0.154, 0.3407, 0.6169], ["Si", 0.505, 0.0093, 0.9056], ["Zn", 0.4721, 0.4853, 0.7675], ["Zn", 0.5098, 0.3265, 0.8279], ["Zn", 0.0743, 0.5338, 0.6916], ["Si", 0.3967, 0.284, 0.6833], ["Si", 0.0146, 0.6827, 0.9513], ["Zn", 0.2415, 0.162, 0.7441], ["O", 0.4748, 0.8553, 0.9194], ["Si", 0.8059, 0.1562, 0.6498], ["O", 0.5034, 0.2631, 0.6609], ["Zn", 0.2916, 0.659, 0.7882], ["O", 0.6756, 0.1121, 0.8221], ["O", 0.1036, 0.0332, 0.9065], ["O", 0.0436, 0.6968, 0.9179], ["Zn", 0.7851, 0.7488, 0.7408], ["O", 0.4264, 0.4346, 0.8124], ["Zn", 0.4725, 0.8193, 0.6369], ["O", 0.6357, 0.2975, 0.8537], ["O", 0.0309, 0.4547, 0.8594], ["Si", 0.0852, 0.4241, 0.6373], ["O", 0.872, 0.0806, 0.9188], ["Zn", 0.6299, 0.9419, 0.7011], ["O", 0.3463, 0.6921, 0.9664], ["O", 0.1924, 0.3335, 0.9636], ["O", 0.0853, 0.6043, 0.8049], ["Si", 0.995, 0.4837, 0.7812], ["O", 0.6722, 0.4267, 0.7957], ["O", 0.929, 0.8015, 0.7136], ["Si", 0.9111, 0.7157, 0.685], ["O", 0.1608, 0.858, 0.7722], ["O", 0.3289, 0.1515, 0.9667], ["Si", 0.8183, 0.1904, 0.9307], ["O", 0.6497, 0.1388, 0.9204], ["O", 0.1976, 0.5331, 0.66], ["O", 0.7936, 0.0395, 0.7832], ["O", 0.1356, 0.4844, 0.7654], ["O", 0.8272, 0.1472, 0.6156], ["O", 0.8756, 0.7774, 0.7823], ["Zn", 0.6059, 0.5132, 0.6498], ["Zn", 0.1519, 0.0335, 0.9471], ["O", 0.496, 0.6664, 0.7844], ["Si", 0.9701, 0.0614, 0.8951], ["O", 0.4673, 0.4591, 0.684], ["O", 0.3137, 0.1398, 0.8513], ["O", 0.8668, 0.6693, 0.9644], ["Si", 0.0432, 0.9037, 0.7838], ["Si", 0.333, 0.9487, 0.7786], ["O", 0.5344, 0.0158, 0.8714], ["O", 0.8096, 0.2126, 0.8698], ["O", 0.9553, 0.3057, 0.6578], ["O", 0.489, 0.9779, 0.9672], ["Si", 0.5111, 0.1577, 0.7312], ["Zn", 0.1077, 0.4684, 0.9289], ["O", 0.1512, 0.8299, 0.9661], ["O", 0.6341, 0.6829, 0.8329], ["Si", 0.236, 0.983, 0.8354], ["O", 0.8978, 0.5245, 0.7605], ["Zn", 0.8466, 0.4604, 0.8613], ["O", 0.8211, 0.1725, 0.9647], ["Si", 0.4869, 0.8359, 0.9533], ["Si", 0.1619, 0.3958, 0.7386], ["O", 0.2937, 0.5091, 0.9213], ["Si", 0.9775, 0.2809, 0.859], ["Zn", 0.1743, 0.6459, 0.8431], ["O", 0.7534, 0.6742, 0.6693], ["O", 0.5175, 0.7769, 0.6742], ["Zn", 0.7216, 0.828, 0.6567], ["O", 0.4087, 0.8542, 0.7723], ["O", 0.8701, 0.9398, 0.8734], ["O", 0.4753, 0.4898, 0.9635], ["O", 0.6671, 0.3401, 0.9649], ["O", 0.347, 0.6352, 0.829], ["O", 0.656, 0.322, 0.6148], ["O", 0.3643, 0.0309, 0.9096], ["Si", 0.829, 0.1662, 0.8054], ["O", 0.6532, 0.2959, 0.7441], ["O", 0.2356, 0.21, 0.6717], ["Zn", 0.794, 0.759, 0.8605], ["O", 0.9619, 0.2091, 0.8277], ["O", 0.4811, 0.4737, 0.6177], ["O", 0.2198, 0.5187, 0.714], ["O", 0.7893, 0.024, 0.6695], ["O", 0.3961, 0.0951, 0.7589], ["O", 0.8484, 0.6255, 0.8489], ["Zn", 0.9005, 0.0629, 0.7467], ["Zn", 0.1681, 0.8644, 0.8968], ["O", 0.6534, 0.83, 0.6177], ["O", 0.0926, 0.9528, 0.817], ["Zn", 0.2795, 0.2704, 0.6335], ["O", 0.1537, 0.8338, 0.614], ["O", 0.4963, 0.0202, 0.6168], ["O", 0.2922, 0.3641, 0.7485], ["O", 0.8655, 0.6917, 0.6154], ["O", 0.0236, 0.5417, 0.9646], ["O", 0.6546, 0.5418, 0.7488], ["Zn", 0.6057, 0.8753, 0.7695], ["Si", 0.7201, 0.4447, 0.7622], ["O", 0.0085, 0.9767, 0.6161], ["Zn", 0.5019, 0.2623, 0.9436], ["Zn", 0.3716, 0.5756, 0.6833], ["Si", 0.336, 0.4159, 0.9415], ["O", 0.0663, 0.0366, 0.763], ["O", 0.0136, 0.4883, 0.6155], ["Zn", 0.7773, 0.6291, 0.8112], ["Zn", 0.3041, 0.1791, 0.8904], ["Si", 0.6547, 0.1539, 0.8539], ["O", 0.9852, 0.992, 0.9663], ["Si", 0.5442, 0.1834, 0.6345], ["O", 0.8785, 0.3204, 0.7902], ["O", 0.0614, 0.2231, 0.8792], ["O", 0.9306, 0.5761, 0.6872], ["O", 0.7138, 0.8899, 0.7348], ["O", 0.0268, 0.8329, 0.6615]]}, "definitions": "The barrier for holes is the channel's valence edge less the insulator's, and that for electrons is the insulator's conduction edge less the channel's. By our own rule, the glass's valence edge passes over one filled level for every 20 anions, which in oxides usually puts it 0.2 to 0.7 eV under the highest, and with nitrogen can put it further. Its conduction edge passes over up to as many empty levels that are spread over fewer than ten atoms.", "run_times": ["r²SCAN and HSE06 on the channel's crystal (8 atoms): 8 s on 16 vCPUs (Intel Xeon).", "melt, quench and vibrations of the glass with PET-MAD, 6 runs (125 atoms): 3,108 to 3,259 s each on 4 vCPUs (AMD EPYC).", "r²SCAN relaxation of the glass in the DFT code, 6 runs (125 atoms): 172 to 608 s each on 16 vCPUs (AMD EPYC, Intel Xeon).", "levels of the glass in the DFT code, once with HSE06 and twice with dielectric-dependent PBE0, 6 runs (125 atoms): 510 to 662 s each on 16 vCPUs (AMD EPYC, Intel Xeon).", "melt and quench of the insulator on the channel with PET-MAD, 10 runs (295 atoms): 763 to 2,133 s each on 16 vCPUs (AMD EPYC, Intel Xeon).", "r²SCAN relaxation of the stack in the DFT code, 10 runs (391 atoms): 216 to 434 s each on 16 vCPUs (Intel Xeon)."]}